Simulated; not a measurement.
{"material": "amorphous Ga₀.₇Ti₀.₃O₁N₀.₄₃ on monolayer MoS₂", "family": "amorphous insulators on monolayer channels", "design": {"channel": "MoS2", "host": "Ga", "guest": "Ti", "share": 0.3, "nitrogen": 0.3}, "what": "one cell of amorphous Ga₀.₇Ti₀.₃O₁N₀.₄₃", "formula": "Ga35Ti15N21O51", "method": "Quenched from the melt with the learned potential PET-MAD, which also gave the vibrations, and relaxed with its cell in r²SCAN (our DFT code). The gap with vibrations is from one snapshot, so its difference from the gap at rest is noisy. A gap is at Γ. It passes over one filled level for every 20 anions, and up to as many empty ones that are spread over fewer than ten atoms. The optical permittivity is from r²SCAN in VASP.", "check_against_measurements": {"summary": "This method failed its check, against 20 barriers for holes by photoemission on MoS₂ and WS₂ of one or more layers. A change of insulator was 1.31 eV off (root mean square), where 0.5 was allowed and predicting no change gives 1.28. The values were 1.0 eV off, and the worst, one each of TiO₂ and ZnO, 2.5 eV. Three changes of channel on silica were 0.95 eV off, against 0.57. Six conduction edges by internal photoemission were from 0.4 eV too low to 1.4 eV too high. These figures are from before hydrogen was tethered to the anions in the melt. The channel's gap, which the barrier for electrons subtracts, is unchecked, as are the density, the permittivity and the bonds.", "properties": {}}, "caveats": ["By our own rule, a cell is partly crystallised if its cations' strongest Bragg peak is over half a perfect crystal's. Glassy ones have 0.15 to 0.4 of it, and some lie between.", "The hybrid's gaps of these glasses can miss those of real films by about 2 eV either way. Silica's is 9.9 eV against a measured 8.9 (Afanas'ev and Stesmans, 2000)."], "quench_ps": 15.3, "partly_crystallised": false, "density_g_cm3": 4.602, "optical_permittivity_zz": 4.505, "gap_ev": {"r2scan": 2.898, "hse06": 3.956, "dielectric_dependent_pbe0": 4.459, "dielectric_dependent_pbe0_with_vibrations": 4.22}, "cations": {"Ga": {"anions_around": 4.171, "median_bond_angstrom": 1.912}, "Ti": {"anions_around": 5.267, "median_bond_angstrom": 1.949}}, "largest_force_left_ev_angstrom": 0.038, "structure_from_learned_potential": {"lattice_angstrom": [[11.554, 0.0, 0.0], [0.0, 11.554, 0.0], [0.0, 0.0, 11.554]], "sites_fractional": [["Ti", 0.3011, 0.8363, 0.0001], ["O", 0.4172, 0.6643, 0.2466], ["N", 0.2828, 0.7892, 0.8433], ["O", 0.5783, 0.0417, 0.8727], ["Ga", 0.9606, 0.4061, 0.1661], ["O", 0.1099, 0.3624, 0.23], ["O", 0.4014, 0.2165, 0.8788], ["Ga", 0.7265, 0.5752, 0.0175], ["Ga", 0.6326, 0.5559, 0.5352], ["Ti", 0.013, 0.8214, 0.4118], ["O", 0.7851, 0.3559, 0.56], ["O", 0.6275, 0.7233, 0.5339], ["O", 0.6998, 0.9639, 0.1], ["Ga", 0.2838, 0.6985, 0.3452], ["O", 0.0583, 0.3049, 0.778], ["Ga", 0.2731, 0.1422, 0.9282], ["N", 0.6502, 0.1486, 0.2889], ["Ti", 0.8113, 0.1891, 0.2869], ["N", 0.3558, 0.2171, 0.235], ["Ga", 0.6299, 0.9955, 0.2368], ["O", 0.1214, 0.1343, 0.189], ["N", 0.5423, 0.4075, 0.2486], ["O", 0.0431, 0.8911, 0.7635], ["Ga", 0.7999, 0.0286, 0.6997], ["O", 0.88, 0.9457, 0.581], ["N", 0.125, 0.7385, 0.3179], ["Ga", 0.7306, 0.7046, 0.3136], ["O", 0.1292, 0.1453, 0.6055], ["O", 0.5119, 0.7417, 0.7692], ["N", 0.9136, 0.1481, 0.6852], ["Ga", 0.0846, 0.3686, 0.9243], ["Ga", 0.9996, 0.6199, 0.3009], ["O", 0.8846, 0.7304, 0.3424], ["O", 0.7146, 0.1912, 0.972], ["Ga", 0.4959, 0.793, 0.1931], ["Ga", 0.9746, 0.0871, 0.5373], ["O", 0.4076, 0.5113, 0.7691], ["N", 0.1786, 0.2543, 0.0033], ["Ga", 0.5391, 0.8196, 0.4469], ["O", 0.8298, 0.7324, 0.7175], ["Ti", 0.5592, 0.194, 0.9443], ["Ti", 0.9065, 0.331, 0.6866], ["N", 0.8369, 0.3622, 0.2814], ["O", 0.3261, 0.6643, 0.5978], ["Ga", 0.6772, 0.2941, 0.6771], ["N", 0.7895, 0.3482, 0.7931], ["Ti", 0.3369, 0.5216, 0.5394], ["O", 0.1973, 0.0659, 0.8038], ["Ga", 0.7969, 0.326, 0.9567], ["O", 0.8931, 0.1486, 0.4112], ["Ga", 0.6645, 0.7451, 0.6944], ["Ga", 0.2989, 0.1915, 0.3878], ["O", 0.5289, 0.3289, 0.6531], ["O", 0.0173, 0.073, 0.9378], ["O", 0.9989, 0.9065, 0.2393], ["N", 0.6213, 0.8285, 0.3012], ["Ga", 0.9716, 0.9141, 0.9093], ["Ga", 0.9803, 0.6347, 0.9879], ["O", 0.2473, 0.9467, 0.6059], ["O", 0.5831, 0.5881, 0.9485], ["O", 0.3718, 0.1277, 0.5174], ["N", 0.035, 0.7351, 0.5476], ["O", 0.6683, 0.9088, 0.6977], ["O", 0.4861, 0.5076, 0.5052], ["Ga", 0.8265, 0.5707, 0.7619], ["Ti", 0.0149, 0.1688, 0.0659], ["O", 0.6687, 0.1295, 0.6623], ["N", 0.2323, 0.3184, 0.4565], ["O", 0.4646, 0.9628, 0.2188], ["Ti", 0.1563, 0.3204, 0.5961], ["Ti", 0.3423, 0.0508, 0.1784], ["O", 0.2075, 0.9187, 0.1623], ["Ga", 0.3646, 0.6752, 0.7512], ["Ga", 0.5267, 0.2437, 0.2253], ["Ga", 0.0496, 0.1352, 0.7749], ["N", 0.9528, 0.3225, 0.0215], ["O", 0.0576, 0.9788, 0.4392], ["O", 0.5036, 0.9494, 0.5323], ["N", 0.6722, 0.5653, 0.6985], ["Ti", 0.6933, 0.4597, 0.2369], ["O", 0.1769, 0.4857, 0.6097], ["O", 0.2876, 0.2768, 0.6936], ["Ga", 0.3411, 0.9567, 0.4751], ["Ga", 0.1533, 0.4318, 0.3702], ["O", 0.5033, 0.1635, 0.0849], ["Ga", 0.4075, 0.5015, 0.2583], ["Ti", 0.5543, 0.0157, 0.6774], ["O", 0.3772, 0.8104, 0.4128], ["N", 0.2861, 0.5356, 0.3762], ["O", 0.2226, 0.711, 0.0872], ["Ti", 0.1152, 0.0128, 0.2856], ["O", 0.7064, 0.5564, 0.3872], ["N", 0.4476, 0.7972, 0.039], ["N", 0.0156, 0.568, 0.1465], ["O", 0.8919, 0.1377, 0.1604], ["N", 0.0095, 0.7959, 0.0094], ["O", 0.7107, 0.6181, 0.1745], ["O", 0.4104, 0.0418, 0.7293], ["N", 0.2684, 0.0304, 0.3424], ["Ga", 0.2424, 0.3047, 0.1462], ["Ga", 0.5443, 0.743, 0.926], ["Ga", 0.5686, 0.502, 0.8103], ["Ga", 0.1826, 0.5571, 0.0871], ["N", 0.8522, 0.5714, 0.9213], ["O", 0.729, 0.4205, 0.0769], ["O", 0.0036, 0.319, 0.5399], ["O", 0.5585, 0.3554, 0.8798], ["N", 0.0093, 0.5068, 0.4164], ["O", 0.3016, 0.4605, 0.1342], ["O", 0.832, 0.9735, 0.8555], ["Ga", 0.8921, 0.385, 0.4389], ["Ga", 0.4215, 0.3345, 0.7698], ["O", 0.6854, 0.8088, 0.9245], ["O", 0.946, 0.5038, 0.6779], ["Ga", 0.2058, 0.8964, 0.7498], ["Ti", 0.697, 0.9628, 0.9471], ["Ga", 0.0431, 0.5732, 0.5691], ["Ga", 0.9455, 0.8177, 0.6533], ["Ti", 0.0926, 0.809, 0.1524], ["Ti", 0.2914, 0.1147, 0.6529], ["O", 0.3179, 0.0143, 0.0151], ["O", 0.1165, 0.5257, 0.9421]]}, "structure_after_r2scan": {"lattice_angstrom": [[11.572, 0.02, -0.117], [0.02, 11.501, -0.035], [-0.117, -0.035, 11.575]], "sites_fractional": [["Ti", 0.2997, 0.8336, 0.0034], ["O", 0.4166, 0.6624, 0.2493], ["N", 0.2807, 0.7902, 0.8467], ["O", 0.577, 0.043, 0.8716], ["Ga", 0.9605, 0.4064, 0.166], ["O", 0.1111, 0.3636, 0.2262], ["O", 0.4008, 0.2167, 0.8728], ["Ga", 0.7252, 0.5724, 0.0174], ["Ga", 0.6366, 0.5589, 0.5333], ["Ti", 0.0128, 0.8192, 0.4165], ["O", 0.7824, 0.3595, 0.5576], ["O", 0.6345, 0.7267, 0.5335], ["O", 0.6974, 0.9677, 0.1009], ["Ga", 0.2837, 0.6964, 0.3464], ["O", 0.0564, 0.3031, 0.7824], ["Ga", 0.2772, 0.1423, 0.9304], ["N", 0.6534, 0.1472, 0.2873], ["Ti", 0.8134, 0.1882, 0.2834], ["N", 0.3578, 0.2106, 0.2355], ["Ga", 0.6293, 0.9929, 0.2382], ["O", 0.1249, 0.1323, 0.1907], ["N", 0.5433, 0.4069, 0.2549], ["O", 0.0427, 0.892, 0.7648], ["Ga", 0.7992, 0.0293, 0.6992], ["O", 0.8788, 0.9444, 0.5802], ["N", 0.1245, 0.7383, 0.3209], ["Ga", 0.731, 0.704, 0.3136], ["O", 0.1279, 0.1439, 0.607], ["O", 0.512, 0.7471, 0.7692], ["N", 0.9137, 0.1471, 0.6843], ["Ga", 0.086, 0.367, 0.928], ["Ga", 0.9997, 0.6199, 0.3022], ["O", 0.8847, 0.7317, 0.3436], ["O", 0.7206, 0.1893, 0.9599], ["Ga", 0.4948, 0.7898, 0.1946], ["Ga", 0.9727, 0.0854, 0.5381], ["O", 0.4064, 0.5149, 0.7596], ["N", 0.1811, 0.2522, 0.0054], ["Ga", 0.5414, 0.8209, 0.4474], ["O", 0.832, 0.7326, 0.722], ["Ti", 0.563, 0.2012, 0.9378], ["Ti", 0.9091, 0.3314, 0.6895], ["N", 0.8378, 0.3614, 0.2795], ["O", 0.3206, 0.6735, 0.6008], ["Ga", 0.6757, 0.2973, 0.6691], ["N", 0.7881, 0.3509, 0.7873], ["Ti", 0.3395, 0.5307, 0.5478], ["O", 0.1988, 0.0659, 0.8051], ["Ga", 0.7994, 0.3275, 0.9522], ["O", 0.8959, 0.1483, 0.4087], ["Ga", 0.6664, 0.7467, 0.6962], ["Ga", 0.2967, 0.1845, 0.3861], ["O", 0.5258, 0.3307, 0.6465], ["O", 0.0201, 0.071, 0.9398], ["O", 0.9964, 0.9053, 0.2337], ["N", 0.6209, 0.8277, 0.3018], ["Ga", 0.9706, 0.9131, 0.9088], ["Ga", 0.9799, 0.6307, 0.9879], ["O", 0.2443, 0.9438, 0.6071], ["O", 0.5837, 0.5925, 0.9444], ["O", 0.3673, 0.1243, 0.5193], ["N", 0.0347, 0.7337, 0.5508], ["O", 0.6707, 0.9103, 0.6971], ["O", 0.4866, 0.5215, 0.5057], ["Ga", 0.8267, 0.5693, 0.7628], ["Ti", 0.0179, 0.1682, 0.0664], ["O", 0.6665, 0.1314, 0.6619], ["N", 0.2175, 0.3063, 0.4477], ["O", 0.4629, 0.9643, 0.2174], ["Ti", 0.1548, 0.3152, 0.5889], ["Ti", 0.3335, 0.0441, 0.1846], ["O", 0.2039, 0.9159, 0.1621], ["Ga", 0.3649, 0.6816, 0.7538], ["Ga", 0.5277, 0.2431, 0.2278], ["Ga", 0.0495, 0.1332, 0.776], ["N", 0.9543, 0.3227, 0.0217], ["O", 0.0536, 0.9767, 0.4384], ["O", 0.504, 0.9498, 0.5335], ["N", 0.6723, 0.5689, 0.6976], ["Ti", 0.6928, 0.4582, 0.2352], ["O", 0.1806, 0.4831, 0.6027], ["O", 0.2873, 0.2778, 0.6877], ["Ga", 0.3394, 0.9519, 0.4799], ["Ga", 0.153, 0.4324, 0.3692], ["O", 0.5144, 0.1858, 0.078], ["Ga", 0.4087, 0.5, 0.266], ["Ti", 0.5548, 0.0165, 0.6793], ["O", 0.3794, 0.8077, 0.4148], ["N", 0.2865, 0.5329, 0.3807], ["O", 0.2245, 0.7097, 0.0914], ["Ti", 0.1107, 0.0101, 0.2854], ["O", 0.7083, 0.5559, 0.3858], ["N", 0.4478, 0.7956, 0.0401], ["N", 0.0161, 0.5696, 0.1475], ["O", 0.8959, 0.137, 0.159], ["N", 0.0098, 0.7928, 0.0066], ["O", 0.7125, 0.6165, 0.1743], ["O", 0.4096, 0.0363, 0.7287], ["N", 0.2646, 0.022, 0.3454], ["Ga", 0.2452, 0.3034, 0.1485], ["Ga", 0.5469, 0.7503, 0.9266], ["Ga", 0.5681, 0.5072, 0.8053], ["Ga", 0.1837, 0.5555, 0.0915], ["N", 0.8507, 0.5642, 0.923], ["O", 0.7246, 0.417, 0.0753], ["O", 0.9979, 0.3197, 0.5438], ["O", 0.5577, 0.36, 0.8725], ["N", 0.0089, 0.5058, 0.4164], ["O", 0.3035, 0.4588, 0.139], ["O", 0.8325, 0.9762, 0.8554], ["Ga", 0.8898, 0.3865, 0.4384], ["Ga", 0.4217, 0.335, 0.7644], ["O", 0.6873, 0.8154, 0.9232], ["O", 0.949, 0.5053, 0.6813], ["Ga", 0.2042, 0.8975, 0.7513], ["Ti", 0.699, 0.9712, 0.9481], ["Ga", 0.0442, 0.5709, 0.5703], ["Ga", 0.9444, 0.8167, 0.6548], ["Ti", 0.0897, 0.8056, 0.1516], ["Ti", 0.2914, 0.1134, 0.6553], ["O", 0.3158, 0.0134, 0.0201], ["O", 0.1168, 0.5248, 0.9456]]}, "run_times": ["r²SCAN and HSE06 on the channel in our DFT code, 2 runs (3 to 12 atoms): 8 to 30 s each on 16 vCPUs (AMD EPYC, Intel Xeon).", "melt, quench and vibrations of the glass with PET-MAD, 6 runs (122 atoms): 1,941 to 3,144 s each on 4 vCPUs (AMD EPYC).", "r²SCAN relaxation of the glass in our DFT code, 6 runs (122 atoms): 311 to 630 s each on 16 vCPUs (AMD EPYC, Intel Xeon).", "levels of the glass in our DFT code, once with HSE06 and twice with dielectric-dependent PBE0, 6 runs (122 atoms): 480 to 1,030 s each on 16 vCPUs (AMD EPYC, Intel Xeon).", "melt and quench of the film with PET-MAD, 16 runs (143 atoms): 1,013 to 3,450 s each on 4 vCPUs (AMD EPYC, Intel Xeon).", "relaxation of the sheet on the film with PET-MAD and D3, 16 runs (179 atoms): 455 to 919 s each on 4 vCPUs (AMD EPYC).", "r²SCAN+rVV10 relaxation of the stack in our DFT code, 16 runs (179 atoms): 74 to 144 s each on 16 vCPUs (AMD EPYC, Intel Xeon)."]}